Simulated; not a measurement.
{"material": "amorphous SiO₂/largely crystalline HfO₂ with an oxide layer of 75% P and 25% Nd", "family": "dipole layers between amorphous silica and largely crystalline hafnia", "design": {"dopant": "P", "codopant": "Nd", "share": 25}, "added_cations_1e14_per_cm2": {"Nd": 1.81, "P": 5.44}, "method": "Learned potentials made this structure. NEP89 quenched the two films, and PET-MAD relaxed them, and then, with every mass set to 25 u, melted the middle of the stack at 5000 K, held it at 3200 K for 4.5 ps, cooled it to 1400 K in 9 ps and then to 100 K, and relaxed it. r²SCAN in our DFT code at 500 eV (PAW, Γ point, dipole correction) then relaxed it for up to 12 steps, towards 0.12 eV/Å. Atoms tagged 0 stayed where the potentials put them, and those tagged 2 moved as one body. The undoped stacks' and crystalline oxides' values were calculated beforehand in our DFT code, with the same PAW files. A threshold shift is the vacuum step of a blank, which is the same stack with a layer of HfO₂, less this stack's. The learned potential is poor for open 4f shells, so it melted La in place of Nd, and only the DFT relaxation tells the two apart. There Nd is trivalent, with its 4f electrons held in the core, so their levels are left out of the gap. In trials with P alone, no chain of bonds joined the silica to the hafnia in 3 of 16 cells. The shift of such a cell is that of two separate faces with the oxide between them, and not of a bonded gate stack.", "check_against_measurements": "This method missed its check: for six elements, differences between mean shifts were 0.32 V off, where 0.25 was allowed and predicting no change gives 0.44. That supports a large change's direction, and not its size. The other quantities are unchecked. No measured shift was compared for Nd. No measured shift was compared for P.", "limits": "There is no silicon channel, gate metal or fixed charge, and the layer was put at the interface by hand. The potentials have no explicit long-range electrostatics. PET-MAD's energies favour large dipoles more than r²SCAN's do, so it probably exaggerates differences between layers. The slab's free faces can set its gap. The melt's height is fixed by an assumed volume for each oxide, which the added thickness mostly repeats.", "note": "This is one small glass. Its step scatters from glass to glass by 0.6 to 1.2 V, depending on the layer, so only the mean of many is a prediction. A state's shares are as our DFT code divides it among the atoms, and another division would give other shares.", "caution": "Some of these results are doubtful; see the notes after them.", "zero_of_the_shifts": "The blank only adds HfO₂ to HfO₂, which should shift nothing, yet its vacuum step lies 0.26 ± 0.05 V from that of the stack with no layer, for an unknown cause. So the zero of these shifts is unsure by about that much, and those from the blank were mostly more negative than the measured ones.", "threshold_shift_of_all_cells_V": {"mean": -0.706, "standard_error": 0.099, "cells": 126, "mean_from_the_stack_with_no_layer": -0.432}, "r2SCAN": {"vacuum_step_hafnia_less_silica_eV": -1.806, "slab_gap_eV": 3.736, "highest_filled_state_shares": {"O": 0.94, "Si": 0.01, "Hf": 0.04, "P": 0.0, "Nd": 0.01}, "lowest_empty_state_shares": {"O": 0.42, "Si": 0.0, "Hf": 0.57, "P": 0.0, "Nd": 0.0}, "threshold_shift_V": 0.257, "largest_force_left_eV_per_angstrom": 0.118, "dopants": {"Nd": {"effective_coordination_number": 5.0, "oxygen_bond_angstrom": 2.364, "share_of_its_oxygens_on_Si": 0.3, "share_of_its_oxygens_on_Hf": 0.4}, "P": {"effective_coordination_number": 3.89, "oxygen_bond_angstrom": 1.538, "share_of_its_oxygens_on_Si": 0.05, "share_of_its_oxygens_on_Hf": 0.73}}, "Si_O_Si_bridges": 45, "oxygens_on_one_Si": 6, "O_O_bonds": 0}, "structure_from_the_learned_potentials": {"cell_angstrom": [10.5, 10.5, 30.0], "elements": "O O Si O O O O O O O Si O O O Si Si O O Si Si O O Si Si O O Si O Si Si O Si Si Si Si Si O Si Si O Si O Si O O O O O Si O O O O O O Si O O O O O O O Si O O Si O O O O O Hf O O Hf O O O O O Hf Hf Hf O Hf O O O O Hf O O O Hf O O Hf Hf O O O O O O O Hf O O O Hf Hf Hf O O O O O O O O Hf O O O Hf Hf Hf O Hf O Hf O O Hf O O O O Hf Hf Hf O O O O O P O O O P O Nd P O P O O P O O O O O O O O Nd P", "tags": "01011101001011010000100101111100011100000000010100001111011111011111100021121221221111222221221111221121121221112112212122112112122221121122122111111111111111111111111111", "positions_angstrom": [[8.918, 8.432, 8.255], [3.495, 9.386, 14.685], [9.775, 1.052, 7.022], [7.903, 10.141, 9.95], [9.526, 8.316, 10.838], [5.652, 0.55, 10.931], [4.837, 8.443, 7.853], [9.732, 7.017, 13.078], [6.283, 1.078, 8.469], [0.777, 1.049, 6.434], [6.479, 7.74, 11.681], [5.702, 6.305, 5.425], [0.49, 0.499, 11.087], [4.548, 6.528, 9.746], [7.134, 6.383, 6.297], [0.09, 0.635, 12.688], [3.78, 4.45, 5.17], [2.109, 9.531, 5.309], [1.842, 8.138, 6.151], [5.511, 2.351, 7.824], [7.583, 8.449, 12.616], [2.535, 3.349, 7.124], [4.111, 5.93, 5.821], [7.866, 3.772, 10.226], [6.579, 3.515, 7.601], [9.832, 9.743, 13.057], [0.411, 1.567, 9.868], [4.017, 4.935, 11.602], [9.214, 8.377, 12.442], [8.389, 8.624, 9.743], [4.159, 5.885, 7.445], [8.142, 3.76, 7.323], [2.794, 3.078, 8.693], [9.951, 3.439, 12.068], [3.222, 5.697, 10.366], [0.027, 5.868, 13.93], [8.94, 2.442, 6.722], [2.239, 0.499, 6.008], [9.228, 8.556, 6.665], [8.087, 7.658, 5.895], [5.133, 6.892, 8.288], [8.111, 5.044, 6.298], [3.501, 2.99, 5.859], [4.367, 2.756, 8.892], [4.866, 2.257, 6.349], [0.068, 2.986, 10.608], [2.849, 6.98, 5.502], [6.403, 4.472, 10.356], [3.508, 9.333, 8.183], [3.264, 0.193, 7.289], [6.653, 6.576, 7.839], [2.259, 8.384, 7.72], [7.081, 7.711, 10.164], [2.284, 6.77, 11.051], [3.453, 0.011, 12.227], [4.448, 10.003, 11.104], [0.204, 7.961, 6.207], [2.56, 4.508, 9.47], [7.669, 2.175, 10.374], [8.147, 7.05, 17.078], [5.078, 8.59, 11.699], [1.321, 0.8, 13.711], [8.663, 4.085, 8.834], [6.886, 0.854, 9.944], [3.617, 9.729, 9.739], [8.614, 4.238, 11.576], [5.617, 4.844, 11.713], [1.867, 1.875, 9.216], [0.214, 4.505, 12.999], [9.102, 10.183, 6.412], [2.8, 1.732, 5.077], [9.939, 0.973, 8.642], [10.319, 7.917, 24.497], [4.54, 10.305, 21.139], [8.932, 5.076, 21.31], [6.819, 2.669, 24.499], [1.476, 5.206, 21.29], [1.572, 3.962, 24.871], [3.319, 1.194, 23.109], [5.798, 7.79, 17.76], [10.317, 9.169, 22.913], [3.319, 2.668, 24.497], [7.301, 8.528, 20.825], [10.411, 9.34, 20.817], [8.533, 10.133, 21.276], [10.431, 6.199, 20.238], [8.569, 1.524, 24.923], [3.319, 6.445, 23.111], [6.82, 6.444, 23.111], [8.567, 9.212, 24.871], [8.569, 5.332, 23.398], [4.19, 6.574, 15.144], [10.32, 6.446, 23.107], [1.568, 1.522, 24.921], [3.243, 0.751, 14.049], [5.29, 1.682, 14.323], [1.304, 7.833, 20.758], [9.579, 5.167, 17.175], [3.319, 7.918, 24.498], [5.068, 1.522, 24.923], [0.213, 9.929, 18.9], [2.898, 4.61, 16.076], [10.318, 1.195, 23.11], [7.116, 2.07, 19.075], [5.106, 4.216, 14.993], [5.07, 6.772, 24.923], [3.122, 4.136, 20.812], [6.818, 9.168, 22.914], [10.318, 3.919, 22.917], [7.899, 3.842, 17.294], [5.146, 6.214, 19.245], [10.102, 3.274, 20.976], [6.82, 7.917, 24.498], [5.31, 7.836, 20.741], [5.825, 3.607, 12.784], [5.065, 3.963, 24.872], [8.565, 3.964, 24.873], [1.67, 10.412, 21.302], [6.819, 1.195, 23.111], [0.426, 3.744, 16.83], [8.571, 6.772, 24.923], [5.069, 0.082, 23.398], [4.987, 5.139, 21.111], [8.387, 2.429, 21.219], [3.319, 3.918, 22.913], [3.238, 1.124, 20.421], [6.571, 3.193, 20.88], [1.568, 0.082, 23.396], [3.457, 7.231, 19.14], [5.069, 5.332, 23.399], [5.068, 9.212, 24.871], [8.567, 0.083, 23.398], [6.818, 3.917, 22.915], [4.166, 1.7, 18.644], [3.33, 8.552, 20.717], [1.567, 9.213, 24.869], [4.665, 2.529, 21.015], [10.201, 4.233, 19.314], [3.319, 9.167, 22.914], [10.319, 2.668, 24.499], [2.14, 3.259, 17.413], [1.568, 5.332, 23.399], [1.568, 6.772, 24.923], [9.142, 7.705, 20.827], [3.438, 1.89, 16.305], [6.124, 6.277, 12.285], [1.724, 9.868, 16.854], [7.305, 7.688, 18.124], [5.08, 0.068, 16.916], [10.441, 6.535, 18.333], [6.172, 4.206, 19.07], [4.625, 1.449, 17.219], [4.968, 5.426, 17.212], [3.01, 7.494, 13.116], [4.26, 5.244, 15.889], [2.992, 4.303, 18.873], [1.499, 10.393, 18.232], [1.581, 1.422, 18.41], [7.192, 6.724, 19.405], [4.864, 3.071, 13.895], [9.682, 5.563, 15.261], [1.469, 6.497, 14.236], [3.406, 2.922, 13.531], [2.794, 9.881, 19.084], [1.818, 2.571, 20.906], [9.698, 2.008, 12.822], [5.78, 2.564, 17.014], [7.668, 9.02, 18.83], [3.751, 8.527, 16.761], [6.812, 3.159, 18.071]]}, "structure_after_r2SCAN": {"cell_angstrom": [10.5, 10.5, 30.0], "elements": "O O Si O O O O O O O Si O O O Si Si O O Si Si O O Si Si O O Si O Si Si O Si Si Si Si Si O Si Si O Si O Si O O O O O Si O O O O O O Si O O O O O O O Si O O Si O O O O O Hf O O Hf O O O O O Hf Hf Hf O Hf O O O O Hf O O O Hf O O Hf Hf O O O O O O O Hf O O O Hf Hf Hf O O O O O O O O Hf O O O Hf Hf Hf O Hf O Hf O O Hf O O O O Hf Hf Hf O O O O O P O O O P O Nd P O P O O P O O O O O O O O Nd P", "tags": "01011101001011010000100101111100011100000000010100001111011111011111100021121221221111222221221111221121121221112112212122112112122221121122122111111111111111111111111111", "positions_angstrom": [[8.918, 8.432, 8.255], [3.452, 9.042, 14.587], [9.775, 1.052, 7.022], [7.908, 10.11, 9.947], [9.519, 8.275, 10.869], [5.656, 0.468, 10.925], [4.837, 8.443, 7.853], [9.734, 7.044, 13.173], [6.283, 1.078, 8.469], [0.777, 1.049, 6.434], [6.489, 7.665, 11.684], [5.702, 6.305, 5.425], [0.489, 0.501, 11.091], [4.558, 6.497, 9.743], [7.134, 6.383, 6.297], [0.09, 0.622, 12.691], [3.78, 4.45, 5.17], [2.109, 9.531, 5.309], [1.842, 8.138, 6.151], [5.511, 2.351, 7.824], [7.562, 8.383, 12.64], [2.535, 3.349, 7.124], [4.111, 5.93, 5.821], [7.872, 3.742, 10.225], [6.579, 3.515, 7.601], [9.731, 9.785, 13.036], [0.417, 1.56, 9.863], [4.013, 4.936, 11.625], [9.197, 8.368, 12.474], [8.4, 8.594, 9.755], [4.159, 5.885, 7.445], [8.142, 3.76, 7.323], [2.794, 3.078, 8.693], [9.986, 3.453, 12.046], [3.224, 5.688, 10.357], [0.068, 5.852, 13.921], [8.94, 2.442, 6.722], [2.239, 0.499, 6.008], [9.228, 8.556, 6.665], [8.087, 7.658, 5.895], [5.133, 6.892, 8.288], [8.111, 5.044, 6.298], [3.501, 2.99, 5.859], [4.367, 2.756, 8.892], [4.866, 2.257, 6.349], [0.065, 2.984, 10.581], [2.849, 6.98, 5.502], [6.403, 4.442, 10.342], [3.508, 9.333, 8.183], [3.264, 0.193, 7.289], [6.653, 6.576, 7.839], [2.259, 8.384, 7.72], [7.1, 7.658, 10.173], [2.302, 6.755, 11.065], [3.434, -0.112, 12.192], [4.456, 9.911, 11.093], [0.204, 7.961, 6.207], [2.559, 4.502, 9.474], [7.666, 2.145, 10.38], [7.853, 6.485, 16.966], [5.074, 8.489, 11.685], [1.322, 0.648, 13.729], [8.663, 4.085, 8.834], [6.883, 0.821, 9.944], [3.615, 9.694, 9.734], [8.612, 4.205, 11.583], [5.617, 4.762, 11.709], [1.875, 1.868, 9.215], [0.274, 4.561, 12.902], [9.102, 10.183, 6.412], [2.8, 1.732, 5.077], [9.939, 0.973, 8.642], [10.041, 7.134, 24.42], [4.299, 9.576, 21.086], [8.593, 4.278, 21.228], [6.541, 1.886, 24.423], [1.197, 4.435, 21.223], [1.294, 3.179, 24.794], [3.041, 0.41, 23.033], [5.509, 7.231, 17.7], [10.039, 8.385, 22.837], [3.041, 1.884, 24.421], [7.025, 7.817, 20.741], [10.15, 8.602, 20.723], [8.278, 9.387, 21.212], [10.136, 5.453, 20.191], [8.291, 0.74, 24.847], [3.041, 5.661, 23.035], [6.542, 5.66, 23.034], [8.289, 8.429, 24.795], [8.291, 4.548, 23.322], [4.068, 6.115, 15.2], [10.042, 5.663, 23.031], [1.29, 0.738, 24.845], [3.238, 0.459, 14.04], [5.309, 1.393, 14.136], [1.026, 7.087, 20.676], [9.361, 4.719, 16.998], [3.041, 7.134, 24.422], [4.791, 0.738, 24.846], [-0.0, 9.321, 18.854], [2.789, 4.042, 15.966], [10.04, 0.412, 23.034], [7.08, 1.53, 18.925], [5.084, 3.835, 14.963], [4.792, 5.988, 24.847], [2.873, 3.418, 20.727], [6.54, 8.384, 22.838], [10.04, 3.135, 22.84], [7.672, 3.386, 17.164], [4.87, 5.572, 19.2], [9.863, 2.515, 20.883], [6.542, 7.133, 24.422], [5.028, 7.131, 20.685], [5.795, 3.46, 12.706], [4.787, 3.179, 24.795], [8.288, 3.18, 24.797], [1.44, 9.635, 21.224], [6.541, 0.411, 23.035], [0.243, 3.3, 16.74], [8.293, 5.988, 24.847], [4.791, -0.702, 23.322], [4.672, 4.456, 21.048], [8.166, 1.635, 21.182], [3.041, 3.134, 22.837], [3.058, 0.421, 20.359], [6.411, 2.492, 20.79], [1.29, -0.701, 23.319], [3.186, 6.604, 19.035], [4.791, 4.549, 23.322], [4.79, 8.428, 24.795], [8.29, -0.7, 23.322], [6.541, 3.133, 22.839], [3.934, 1.103, 18.563], [3.025, 7.854, 20.62], [1.289, 8.429, 24.793], [4.482, 1.825, 20.932], [9.948, 3.541, 19.268], [3.041, 8.383, 22.838], [10.041, 1.884, 24.423], [1.931, 2.697, 17.276], [1.29, 4.549, 23.322], [1.29, 5.988, 24.847], [8.861, 6.964, 20.774], [3.327, 1.317, 16.179], [6.128, 6.197, 12.304], [1.466, 9.143, 16.772], [7.01, 7.09, 18.031], [4.946, -0.496, 16.873], [10.166, 5.931, 18.316], [5.962, 3.574, 19.03], [4.47, 0.882, 17.162], [4.785, 4.824, 17.216], [3.176, 7.17, 13.112], [4.133, 4.738, 15.862], [2.735, 3.673, 18.795], [1.254, 9.774, 18.111], [1.322, 0.807, 18.151], [6.92, 6.081, 19.279], [4.854, 2.785, 13.766], [9.715, 5.358, 15.202], [1.492, 6.474, 14.288], [3.395, 2.677, 13.418], [2.564, 9.284, 18.975], [1.598, 1.816, 20.796], [9.784, 2.044, 12.852], [5.605, 2.001, 16.959], [7.419, 8.385, 18.775], [3.561, 8.059, 16.641], [6.662, 2.632, 17.976]]}, "notes_on_the_results": {"known_limit": "Where our DFT code holds a lanthanide's 4f shell in the core, it uses pslibrary's PAW files with an added f projector. That projector was set by agreement with VASP, so a repeat in VASP isn't wholly independent. "}, "run_times": ["melt and quench of 2 cells with the learned potential PET-MAD, 64 runs (170 atoms): 2,519 to 5,143 s each on 4 vCPUs (AMD EPYC, Intel Xeon).", "r²SCAN relaxation in our DFT code, 127 runs (170 atoms): 147 to 1,183 s each on 16 vCPUs (AMD EPYC, Intel Xeon).", "HSE06 single point in our DFT code, 4 runs (170 atoms): 701 to 963 s each on 16 vCPUs (Intel Xeon).", "r²SCAN relaxation in our DFT code (170 atoms): 905 s on 16 vCPUs (Intel Xeon)."]}